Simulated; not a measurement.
{"formula": "ScNiZn2", "space_group": "Cmcm", "property": "electric field gradients and quadrupole couplings", "method": {"name": "r²SCAN", "program": "our DFT code", "known_error": "In our tests on 74 crystals, 83 quadrupole couplings of various elements lay typically 10% from the measured ones, and within 25% four times in five, though small ones can be far off."}, "notes": ["The gradients are for atoms at rest. Vzz is the tensor's principal value of largest size. A coupling is the size of eQVzz/h, for the isotope's tabulated quadrupole moment Q (Stone, IAEA, INDC(NDS)-0833, 2021).", "The gradient at Ni is less sure than the known error says. In our repeats of gradients over 0.3 × 10²¹ V/m² that passed our other checks, our DFT code's and VASP's sizes differed by over a quarter at 17 of 48 sites of Ni and 12 of 44 of Ir, against 4% of all others."], "caution": "Some of these results are doubtful; see the notes after them.", "values": {"sites": {"Sc": {"Vzz_1e21_V_per_m2": 2.71, "asymmetry": 0.6, "Vzz_axis": "along c", "isotope": "45Sc", "quadrupole_coupling_size_MHz": 14.4, "highest_NQR_line_MHz": 2.97}, "Ni": {"Vzz_1e21_V_per_m2": 5.31, "asymmetry": 0.15, "isotope": "61Ni", "quadrupole_coupling_size_MHz": 20.8, "highest_NQR_line_MHz": 10.4}, "Zn": {"Vzz_1e21_V_per_m2": -2.91, "asymmetry": 0.73, "isotope": "67Zn", "quadrupole_coupling_size_MHz": 8.59, "highest_NQR_line_MHz": 2.37}}}, "structure": {"cell": {"a": 3.914, "b": 8.806, "c": 6.988}, "sites": [["Sc", "4c", 0, 0.0648, 0.25], ["Ni", "4c", 0, 0.7769, 0.25], ["Zn", "8f", 0, 0.3571, 0.0559]], "relaxed_in": "r²SCAN", "starting_structure": "a calculated one from the Open Quantum Materials Database"}, "ground_state": {"method": "r²SCAN", "program": "our DFT code", "energy_above_hull_meV_per_atom": 10, "magnetic_order": "none"}, "notes_on_the_results": {"notes": ["At Ni and Zn, a coarser mesh of k-points may change the gradient by up to a quarter, or by 0.04 × 10²¹ V/m² where it is small."]}, "run_times": {"this_property": ["Our DFT code, r²SCAN single point with electric field gradients, 2 runs (8 atoms): 13 s (1,680 k-points) and 30 s (3,456 k-points) on 16 vCPUs (AMD EPYC)."]}}